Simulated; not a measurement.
{"material": "amorphous Ta₇₀Ti₃₀ oxide", "family": "amorphous high-κ oxides", "design": {"base": "Ta", "second": "Ti", "second_percent": 30, "third": null, "third_percent": 0, "fourth": null, "fourth_percent": 0, "nitrogen": 0}, "nominal_atomic_percent": {"O": 70.15, "Ta": 20.9, "Ti": 8.96}, "method": "One cell of this glass, which learned potentials quenched from the melt and DFT then relaxed. One cell's values scatter about the glass's. Springs kept the hot anions from pairing. So fast a quench leaves more disorder than a real glass has, and the composition may really crystallise or unmix. VASP then calculated the cells in r²SCAN+rVV10 at one k-point, without spin. A learned potential proposes how the ions follow a strain or a field, and directions in which it slides are pinned. That can leave one cell's modulus a fifth too high. The moduli are Voigt's averages, an upper bound. Neighbours are counted within 1.32 times the cation's usual distance to its three nearest anions, and their means are over the cations. The mean bond length averages each kind of bond's median. The formation energy is from the elements' crystals and molecules, with no correction. The electrons' responses are plain r²SCAN's. The spectrum is of independent electrons on a finer mesh, with the empty bands raised by HSE06's shift. Tauc's line is fitted where α is 30,000 to 200,000 per cm, and no gap is given where it ends well below the cells' lowest transitions. The index is at 633 nm, from ε∞ in a finite field, with that spectrum's dispersion.", "check_against_measurements": {"summary": "Against measurements on dense films and bulk glasses of oxides and oxynitrides, this method's mean error, and its root-mean-square error in a change, were: density 1% low and 5% (45 cases); Young's modulus 18% low and 21% (29 cases); index 1% high and 3% (34 cases); dielectric constant κ 3% low and 37% (76 cases); Tauc gap 13% low and 23% (31 cases, and 1 with no value). Over amorphous materials of all sorts, they were 1% high and 2% for 50 bond lengths, and 1% high and 13% for 53 coordination numbers. No formation energy or thermal conductivity was compared.", "properties": {"density": {"bar": "met", "least_change_taken_as_resolved": "12%"}, "Young's modulus": {"bar": "missed, with an error in a change of 21% (23% among films), against a bar of 11% and 64% for predicting no change", "least_change_taken_as_resolved": "26%"}, "refractive index": {"bar": "missed, with an error in a change of 4.1% among films, against a bar of 3.5% and 19% for predicting no change", "least_change_taken_as_resolved": "7%"}, "dielectric constant κ": {"bar": "missed, with an error in a change of 37% (45% among films), against a bar of 15% and 90% for predicting no change", "least_change_taken_as_resolved": "57%"}, "Tauc gap": {"bar": "missed, with an error in a change of 23%, against a bar of 9% and 39% for predicting no change", "least_change_taken_as_resolved": "26%"}, "mean bond length": {"bar": "missed, with an error in a change of 2.7% among films, against a bar of 2% and 22% for predicting no change", "least_change_taken_as_resolved": "4%"}, "mean coordination number": {"bar": "missed, with an error in a change of 13% (15% among films), against a bar of 10% and 69% for predicting no change", "least_change_taken_as_resolved": "17%"}}}, "atoms_in_the_cell": {"O": 73, "Ta": 22, "Ti": 9}, "density_g_per_cm3": 6.764, "youngs_modulus_gpa": 97.572, "mean_coordination": 5.548, "mean_bond_length_angstrom": 1.955, "formation_energy_ev_per_atom": -3.086, "static_dielectric_constant": 19.641, "refractive_index": 2.185, "tauc_gap_ev": 4.344, "bulk_modulus_gpa": 78.455, "shear_modulus_gpa": 37.739, "electronic_dielectric_constant": 4.557, "hse06_gap_between_levels_at_gamma_ev": 4.543, "failures": [], "structure_from_the_learned_potential": {"cubic_cell_side_angstrom": 11.131, "positions_angstrom": {"O": [[2.216, 3.702, 0.623], [4.54, 1.213, 3.747], [4.9, 0.574, 0.727], [6.565, 8.364, 6.442], [1.274, 3.576, 5.678], [11.038, 2.28, 1.785], [7.674, 4.409, 9.851], [2.271, 10.863, 10.765], [11.111, 10.969, 8.64], [7.278, 0.279, 10.444], [3.284, 8.376, 6.475], [2.128, 9.544, 4.168], [8.542, 9.701, 1.879], [0.583, 8.417, 6.089], [2.986, 0.171, 5.494], [0.135, 4.236, 8.313], [0.069, 6.006, 5.878], [10.114, 6.272, 3.802], [0.286, 10.885, 5.919], [10.021, 3.147, 4.427], [4.772, 4.83, 1.384], [6.99, 2.125, 5.838], [3.681, 10.028, 2.431], [4.908, 10.251, 9.812], [9.451, 6.151, 9.176], [6.559, 5.755, 7.245], [0.875, 10.323, 2.012], [4.204, 7.221, 2.597], [5.401, 10.92, 6.87], [1.873, 1.909, 7.612], [7.992, 7.857, 3.904], [1.221, 1.216, 4.041], [9.506, 0.754, 3.654], [4.859, 4.132, 3.915], [2.484, 10.491, 7.74], [2.989, 6.075, 10.847], [10.283, 11.028, 0.473], [9.154, 7.325, 1.381], [7.13, 5.496, 3.991], [2.337, 6.92, 4.231], [10.329, 8.894, 3.549], [8.102, 11.014, 7.53], [7.145, 2.552, 3.343], [1.012, 7.751, 1.966], [5.921, 9.067, 0.934], [0.401, 5.857, 0.472], [0.86, 1.758, 10.376], [2.828, 5.337, 6.898], [3.801, 1.192, 8.949], [5.021, 2.781, 10.719], [9.757, 1.365, 6.576], [6.767, 7.147, 10.183], [2.523, 1.26, 1.933], [8.462, 1.911, 1.055], [9.107, 9.508, 5.643], [9.875, 8.804, 7.899], [6.82, 6.538, 1.739], [2.932, 8.511, 0.637], [9.113, 2.043, 9.298], [11.116, 8.604, 11.031], [4.413, 2.437, 6.176], [9.122, 4.363, 2.25], [5.063, 6.532, 4.961], [2.804, 3.83, 9.205], [6.462, 1.896, 8.531], [10.284, 3.826, 10.89], [8.727, 8.798, 10.393], [0.932, 7.336, 9.263], [8.775, 6.815, 6.174], [6.972, 10.471, 4.522], [4.999, 5.189, 9.495], [0.925, 4.643, 2.946], [8.703, 3.736, 7.456]], "Ta": [[1.014, 0.834, 0.957], [2.626, 8.35, 2.744], [1.657, 0.549, 9.105], [8.527, 6.097, 2.765], [3.362, 6.716, 5.741], [8.893, 2.424, 2.78], [8.01, 1.998, 7.396], [10.465, 9.247, 1.6], [10.166, 7.858, 9.4], [4.307, 9.975, 0.414], [1.789, 3.848, 7.655], [3.896, 0.837, 7.024], [1.581, 7.223, 11.06], [3.892, 4.297, 10.776], [5.502, 1.066, 10.023], [0.516, 4.077, 1.136], [7.455, 8.092, 0.476], [0.142, 4.598, 4.648], [9.476, 4.136, 9.247], [5.544, 2.518, 4.542], [5.344, 5.755, 2.877], [10.181, 7.683, 5.259]], "Ti": [[8.889, 0.901, 10.752], [6.972, 10.083, 6.3], [10.84, 1.273, 4.899], [1.901, 9.693, 6.073], [2.875, 0.307, 3.521], [10.001, 10.621, 7.141], [6.988, 6.705, 5.799], [8.414, 9.633, 3.774], [6.623, 5.66, 9.094]]}}, "structure_relaxed_by_dft": {"cubic_cell_side_angstrom": 11.106, "positions_angstrom": {"O": [[2.192, 3.672, 0.63], [4.547, 1.203, 3.742], [4.93, 0.574, 0.738], [6.547, 8.34, 6.453], [1.248, 3.518, 5.664], [11.005, 2.255, 1.814], [7.637, 4.42, 9.845], [2.302, 10.844, 10.757], [11.061, 10.92, 8.651], [7.294, 0.26, 10.412], [3.288, 8.362, 6.476], [2.134, 9.534, 4.168], [8.505, 9.674, 1.87], [0.585, 8.419, 6.063], [2.986, 0.174, 5.502], [0.127, 4.21, 8.312], [0.053, 5.991, 5.899], [10.104, 6.269, 3.801], [0.303, 10.888, 5.931], [9.981, 3.152, 4.406], [4.775, 4.805, 1.375], [6.98, 2.126, 5.807], [3.694, 9.992, 2.426], [4.91, 10.233, 9.779], [9.452, 6.135, 9.183], [6.495, 5.721, 7.21], [0.939, 10.242, 1.997], [4.151, 7.184, 2.554], [5.402, 10.91, 6.86], [1.859, 1.883, 7.594], [7.994, 7.843, 3.9], [1.215, 1.169, 4.003], [9.468, 0.758, 3.651], [4.831, 4.156, 3.923], [2.473, 10.46, 7.742], [2.987, 6.046, 10.837], [10.274, 10.986, 0.523], [9.158, 7.332, 1.372], [7.127, 5.476, 3.984], [2.311, 6.917, 4.237], [10.311, 8.895, 3.55], [8.097, 10.99, 7.532], [7.128, 2.567, 3.313], [0.977, 7.706, 1.95], [5.9, 9.05, 0.927], [0.399, 5.831, 0.429], [0.815, 1.722, 10.367], [2.817, 5.308, 6.869], [3.78, 1.196, 8.949], [5.024, 2.768, 10.687], [9.736, 1.369, 6.552], [6.751, 7.148, 10.149], [2.548, 1.25, 1.934], [8.449, 1.896, 1.022], [9.073, 9.504, 5.629], [9.847, 8.751, 7.823], [6.817, 6.547, 1.736], [2.917, 8.498, 0.628], [9.088, 2.046, 9.263], [11.099, 8.592, 10.986], [4.407, 2.459, 6.165], [9.135, 4.362, 2.223], [5.055, 6.574, 4.907], [2.796, 3.801, 9.188], [6.439, 1.885, 8.496], [10.229, 3.781, 10.889], [8.715, 8.807, 10.348], [0.953, 7.355, 9.203], [8.731, 6.803, 6.172], [6.944, 10.446, 4.52], [4.968, 5.188, 9.481], [0.926, 4.64, 2.942], [8.667, 3.751, 7.44]], "Ta": [[1.014, 0.824, 0.984], [2.59, 8.337, 2.726], [1.665, 0.543, 9.099], [8.518, 6.092, 2.759], [3.362, 6.705, 5.731], [8.883, 2.421, 2.753], [8.0, 1.997, 7.365], [10.443, 9.206, 1.598], [10.152, 7.85, 9.361], [4.286, 9.966, 0.413], [1.782, 3.828, 7.633], [3.896, 0.861, 7.022], [1.58, 7.208, 11.012], [3.876, 4.269, 10.766], [5.517, 1.049, 9.998], [0.487, 4.071, 1.144], [7.448, 8.098, 0.472], [0.141, 4.596, 4.645], [9.443, 4.129, 9.235], [5.532, 2.53, 4.522], [5.332, 5.755, 2.861], [10.142, 7.669, 5.268]], "Ti": [[8.903, 0.886, 10.708], [6.962, 10.053, 6.3], [10.83, 1.286, 4.896], [1.91, 9.676, 6.071], [2.887, 0.292, 3.517], [9.98, 10.588, 7.136], [6.949, 6.677, 5.785], [8.388, 9.637, 3.763], [6.584, 5.659, 9.071]]}}, "run_times": ["melt and quench on the learned potential PET-MAD-S 1.6, 6 runs (97 to 104 atoms): 3,401 to 8,695 s each on 4 vCPUs (AMD EPYC, Intel Xeon).", "r²SCAN+rVV10 relaxation in VASP, 6 runs (97 to 104 atoms): 740 to 1,775 s each on 16 vCPUs (AMD EPYC, Intel Xeon).", "r²SCAN response to a field in VASP, 4 runs (97 to 104 atoms): 1,808 to 2,988 s each on 16 vCPUs (AMD EPYC).", "r²SCAN response to a field in VASP (again, by damped steps, as the Born charges had missed their sum rule) (97 atoms): 1,974 s on 16 vCPUs (Intel Xeon).", "r²SCAN+rVV10 force constants in VASP, 4 runs (97 to 104 atoms): 536 to 930 s each on 16 vCPUs (AMD EPYC, Intel Xeon).", "r²SCAN+rVV10 elastic constants in VASP, 6 runs (97 to 104 atoms): 942 to 1,780 s each on 16 vCPUs (AMD EPYC, Intel Xeon).", "HSE06 levels in VASP, 4 runs (97 to 104 atoms): 208 to 321 s each on 16 vCPUs (AMD EPYC, Intel Xeon).", "r²SCAN optical spectrum in VASP, 4 runs (97 to 104 atoms): 581 to 974 s each on 16 vCPUs (AMD EPYC, Intel Xeon)."]}